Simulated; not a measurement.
{"formula": "NiMnO3", "space_group": "R-3", "property": "electric field gradients and quadrupole couplings", "method": {"name": "r²SCAN+U (U = 2.4 eV on Ni and 1.7 eV on Mn)", "program": "our DFT code", "known_error": "In our tests on 74 crystals, none a known magnet or with a U, 83 quadrupole couplings lay typically 10% from the measured ones, but small ones can be far off, and in four salts with nearly degenerate d orbitals Fe's Mössbauer splittings were mostly 1.6 to 3 times too large."}, "notes": ["The gradients are for atoms at rest. Vzz is the tensor's principal value of largest size. A coupling is the size of eQVzz/h, for the isotope's tabulated quadrupole moment Q (Stone, IAEA, INDC(NDS)-0833, 2021).", "The gradient at Ni is less sure than the known error says. In our repeats of gradients over 0.3 × 10²¹ V/m² that passed our other checks, our DFT code's and VASP's sizes differed by over a quarter at 17 of 48 sites of Ni and 12 of 44 of Ir, against 4% of all others.", "The gradients are those of the magnetic state, whose order, uneven filling of the orbitals or slight distortion can give a site a gradient or an asymmetry that the structure's symmetry forbids. Where it makes a site's atoms differ, the largest is given. An NQR line leaves out the hyperfine field of that order, which would split it.", "The remaining notes are on the crystal's structure and ground state.", "In our tests on oxides, the gap in r²SCAN with a U missed measured ones by 0.5 eV on average, and was about as often too wide as too narrow.", "r²SCAN+U can choose the wrong magnetic order, or give one to a crystal that really has none."], "values": {"sites": {"Ni": {"Vzz_1e21_V_per_m2": 0.48, "asymmetry": 0.0, "isotope": "61Ni", "quadrupole_coupling_size_MHz": 1.88, "highest_NQR_line_MHz": 0.939}, "Mn": {"Vzz_1e21_V_per_m2": 0.81, "asymmetry": 0.0, "Vzz_axis": "along c", "isotope": "55Mn", "quadrupole_coupling_size_MHz": 6.45, "highest_NQR_line_MHz": 1.94}, "O": {"Vzz_1e21_V_per_m2": -6.45, "asymmetry": 0.09, "isotope": "17O", "quadrupole_coupling_size_MHz": 3.99, "highest_NQR_line_MHz": 1.2}}}, "structure": {"cell": {"a": 4.908, "c": 13.619}, "sites": [["Ni", "6c", 0, 0, 0.1441], ["Mn", "6c", 0, 0, 0.3433], ["O", "18f", 0.019, 0.3147, 0.2555]], "relaxed_in": "r²SCAN+U (U = 2.4 eV on Ni and 1.7 eV on Mn)", "starting_structure": "a calculated one from the Materials Project"}, "ground_state": {"method": "r²SCAN+U", "program": "our DFT code", "energy_above_hull_meV_per_atom": 0, "magnetic_order": "ferrimagnetic"}, "notes_on_the_results": {"notes": ["By Löwdin's projections, Mn's d orbitals hold 4.98 electrons, and dxy + dx²−y² − (dxz + dyz)/2 − dz² is 0.00, with z along the axis of Vzz. These counts move charge from anions to cations, so they compare only between sites with like neighbours, and to about 0.03 electron. A positive imbalance makes Vzz more positive, but uneven p orbitals, which aren't counted, often outweigh it."]}, "run_times": {"this_property": ["Our DFT code, r²SCAN+U single point with electric field gradients (10 atoms, 432 k-points, spin-polarised): 28 s on 4 vCPUs (AMD EPYC).", "Our DFT code, r²SCAN+U single point (10 atoms, 432 k-points, spin-polarised): 30 s on 4 vCPUs (AMD EPYC).", "Together these used 3.9 vCPU-minutes."]}}